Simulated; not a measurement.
{"formula": "Pd6Cu5S", "space_group": "Immm", "property": "electric field gradients and quadrupole couplings", "method": {"name": "r²SCAN", "program": "dft", "known_error": "In our tests on 74 crystals, 83 quadrupole couplings of various elements lay typically 10% from the measured ones, and within 25% four times in five, though small ones can be far off."}, "notes": ["The gradients are for atoms at rest. Vzz is the tensor's principal value of largest size. A coupling is the size of eQVzz/h, for the isotope's tabulated quadrupole moment Q (Stone, IAEA, INDC(NDS)-0833, 2021). A site's number counts its element's sites in the structure's order."], "caution": "Some of these results are doubtful; see the notes after them.", "values": {"sites": {"Pd1": {"Vzz_1e21_V_per_m2": null}, "Pd2": {"Vzz_1e21_V_per_m2": null}, "Cu1": {"Vzz_1e21_V_per_m2": 2.22, "asymmetry": 0.5, "Vzz_axis": "along b", "isotope": "63Cu", "quadrupole_coupling_size_MHz": 11.8, "highest_NQR_line_MHz": 6.15}, "Cu2": {"Vzz_1e21_V_per_m2": 0.35, "asymmetry": 0.36, "Vzz_axis": "along a", "isotope": "63Cu", "quadrupole_coupling_size_MHz": 1.88, "highest_NQR_line_MHz": 0.959}, "Cu3": {"Vzz_1e21_V_per_m2": 2.07, "asymmetry": 0.3, "Vzz_axis": "along c", "isotope": "63Cu", "quadrupole_coupling_size_MHz": 11.0, "highest_NQR_line_MHz": 5.6}, "S": {"Vzz_1e21_V_per_m2": null}}}, "structure": {"cell": {"a": 4.101, "b": 6.447, "c": 12.194}, "sites": [["Pd", "4g", 0, 0.2701, 0], ["Pd", "8l", 0, 0.2326, 0.3399], ["Cu", "2b", 0, 0.5, 0.5], ["Cu", "4i", 0, 0, 0.1607], ["Cu", "4j", 0.5, 0, 0.3078], ["S", "2c", 0.5, 0.5, 0]], "relaxed_in": "r²SCAN", "starting_structure": "a calculated one from the Alexandria database"}, "ground_state": {"method": "r²SCAN", "program": "dft", "energy_above_hull_meV_per_atom": 59, "magnetic_order": "none"}, "notes_on_the_results": {"notes": ["In 10²¹ V/m², Vzz comes out as −3.3 (asymmetry 0.02) at Pd1 and +4.18 (asymmetry 0.17) at Pd2. That isn't given as a value, since it's what is left of large parts that cancel, on which our codes have disagreed.", "In 10²¹ V/m², Vzz comes out as −0.44 (asymmetry 0.07) at S. That isn't given as a value, since it changes much with the k-points.", "At Cu3, a coarser mesh of k-points changes the gradient by 6%.", "By Löwdin's projections, Cu1's d orbitals hold 9.78 electrons, and dxy + dx²−y² − (dxz + dyz)/2 − dz² is +0.02, with z along the axis of Vzz; Cu2's d orbitals hold 9.81 electrons, and dxy + dx²−y² − (dxz + dyz)/2 − dz² is 0.00, with z along the axis of Vzz; Cu3's d orbitals hold 9.79 electrons, and dxy + dx²−y² − (dxz + dyz)/2 − dz² is 0.00, with z along the axis of Vzz. These counts move charge from anions to cations, so they compare only between sites with like neighbours, and to about 0.03 electron. A positive imbalance makes Vzz more positive, but uneven p orbitals, which aren't counted, often outweigh it."]}, "run_times": {"this_property": ["r²SCAN single point with electric field gradients (12 atoms, 1,152 k-points): 17 s on 16 vCPUs (AMD EPYC).", "r²SCAN single point with electric field gradients (12 atoms, 540 k-points): 42 s on 4 vCPUs (AMD EPYC).", "r²SCAN single point (12 atoms, 540 k-points): 57 s on 4 vCPUs (AMD EPYC).", "Together these used 11 vCPU-minutes."]}}